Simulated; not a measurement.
{"formula": "MgGeO3", "space_group": "C2/c", "property": "core-level shift in X-ray photoemission", "of": {"line": "O 1s", "reference": "IrO₂, in space group 136"}, "method": {"name": "r²SCAN without spin–orbit coupling, with a core electron taken out of one atom in a supercell of 60 atoms, and the valence electrons relaxed (ΔSCF). Our own script subtracts the reference crystal's result", "program": "VASP 6.6.1, with our DFT code and pydefect 0.10.1 for a charged supercell's images", "known_error": "In our tests on 16 lines of oxides with a gap, 11 shifts were 0.4 to 1.5 eV above the measured ones, by 1.1 on average, and the others, which were Ti's and those of the narrow-gap Bi₂O₂Se, were up to 0.8 below them."}, "notes": ["The hole leaves the supercell charged. The screening part includes a correction of +0.75 eV for its periodic images, with the electrons' permittivity of 3.1 to 3.2 that our DFT code gives in r²SCAN.", "Counted from the valence band's top, as the known error's measurements of such crystals are too, a shift tells as much of that top as of the atom's charge. Counted from the Fermi level, as most spectra are, the line would lie higher by up to that top's real distance from the conduction band. The top is r²SCAN's, whose error differs between kinds of state, so a small shift between two crystals with unlike tops may be the functional's.", "The sites of O are numbered as the structure lists them, and a value without a site is the mean over its atoms.", "A positive shift is a higher binding energy than the reference's. The initial-state part is from the level's depth in the ground state, and the screening part is positive where the hole is screened less well than in the reference. Satellites, vibrations and surfaces are left out.", "The level's depth is from the crystal's own cell, and the screening part from two runs of the supercell with the same settings, with the hole and without. There the hole's atom is a species of its own, and the others may have softer PAW files.", "The reference was calculated at its measured structure.", "The remaining notes are on the crystal's structure and ground state.", "The gap in r²SCAN is typically 20 to 30% too narrow, by our tests."], "structure": {"cell": {"a": 9.603, "b": 8.932, "c": 5.162, "beta": 100.84}, "sites": [["Mg", "4e", 0, 0.0925, 0.25], ["Mg", "4e", 0, 0.7304, 0.25], ["Ge", "8f", 0.1997, 0.4052, 0.29], ["O", "8f", 0.116, 0.0904, 0.6309], ["O", "8f", 0.1172, 0.2566, 0.1182], ["O", "8f", 0.1389, 0.4302, 0.5982]], "relaxed_in": "r²SCAN", "starting_structure": "a measured one from the Crystallography Open Database"}, "values": {"binding_energy_from_the_valence_band_top_eV": 529.22, "binding_energy_shift_eV": -0.78, "initial_state_part_eV": -3.1, "screening_part_eV": 2.32, "binding_energy_from_the_valence_band_top_by_site_eV": {"O1": 529.11, "O2": 528.64, "O3": 529.91}, "binding_energy_shift_by_site_eV": {"O1": -0.89, "O2": -1.36, "O3": -0.09}, "initial_state_part_by_site_eV": {"O1": -3.28, "O2": -3.73, "O3": -2.29}, "screening_part_by_site_eV": {"O1": 2.39, "O2": 2.37, "O3": 2.2}, "counted_from": "the valence band's top", "reference_counted_from": "the Fermi level"}, "ground_state": {"method": "r²SCAN", "program": "our DFT code", "energy_above_hull_meV_per_atom": 0, "magnetic_order": "none"}, "run_times": {"this_property": ["Our DFT code, r²SCAN DFPT permittivity and Born charges with their ground state (20 atoms, 48 k-points, 96-point k-mesh for the field's response in a reduced basis): 1.8 min on 16 vCPUs (Intel Xeon).", "pydefect, image-charge correction: 2 s on 4 vCPUs (AMD EPYC).", "Its runs, timed or not, include those on its reference."]}}